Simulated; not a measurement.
{"film": "Ir", "face": "Ir(111)", "precursor": "Ir(EtCp)(chd)", "co_reactants": ["O3", "H2"], "abbreviations": {"EtCpH": "1-ethylcyclopentadiene, C7H10", "EtCp": "ethylcyclopentadienyl, C7H9", "chd": "1,3-cyclohexadiene, C6H8", "C6H6": "benzene, C6H6"}, "about": "A calculated cycle of thermal atomic layer deposition (ALD), in growth on one face of the film itself, so it says nothing of nucleation on another material. Its values are calculated, and use a measurement only where they say so. The precursor and the process may never have been tried, and volatility wasn't calculated. * marks an adsorbed species, (g) a gas and (s) a solid. Formulas show which atoms are joined, and no multiple bonds.", "caveat": "In rev-vdW-DF2's tests of this slab with Cl, CO and an adatom, a finer k-mesh than the energies' moved an energy of adsorption by up to 0.02 eV (1.0%), a wider cell (where the site was the same) by 0.05 eV (2.3%), and more held layers by 0.06 eV (2.9%), where the percentages are of those energies' mean size.", "series": ["Thermal ALD on Ir(111) with O3 and then H2, in which the metal's precursor changes", "Thermal ALD on Ir(111) from Ir(EtCp)(chd), in which the co-reactant changes", "Thermal ALD from Ir(EtCp)(chd) and O3 and then H2, in which the film or its face changes"], "conditions": "Ir(EtCp)(chd) at 10 Pa for 2 s, then O3 at 100 Pa for 10 s, then H2 at 100 Pa for 10 s, each followed by 5 s in vacuum.", "method": {"slab": "The slab was cut from the crystal at rev-vdW-DF2's lattice (a = 3.859 Å), and is 11.1 Å thick, with its lowest 67% of atoms held.", "dft": "Plane-wave PAW DFT in our DFT code. Each adsorbed fragment and each step was calculated alone on a slab about 11 to 14 Å wide. Learned potentials proposed poses and paths, and rev-vdW-DF2 gave the structures and the adsorbates' harmonic vibrations. r²SCAN+rVV10, optB88-vdW and RPBE are single points on those. optB88-vdW is close kin to rev-vdW-DF2, so their agreement shows little. RPBE has no dispersion, and can leave a molecule unbound on those structures, which acts as a false barrier to its landing, so its kinetics means little for bulky precursors.", "network": "The steps were listed by rule: the loss of each ligand, the scissions of small fragments, chosen transfers of H and of ligands, and the ways to volatile products. A step outside that list may be faster. A metal complex or silane that any of our cycles doses is taken only in the pose in which it lands, even where a step makes it on the face. Some have a form that is lower by 0.2 to about 2 eV, so such a step can be far too slow. A larger ligand breaks down only by the one or two routes that a rough search with the learned potential PET-MAD found easiest, and takes H in one order. That choice matters: for one Ru precursor, adding other cycles' carbon fragments cut the growth 7 to 600 times, and the precursor's own deposition thousands of times.", "rates": "Harmonic transition-state theory, on the adsorbates' own modes less a saddle's lowest, with those under 50 cm⁻¹ raised to that, and ideal gases with their full entropy. There's no tunnelling, and equivalent paths count once. Diffusion and a molecule's landing in its adsorbed state are assumed to have no barrier. An atom joins or leaves a solid, with no barrier, as a bare adatom. On a flat face a lone one usually lies well above the solid, so the last ligand may leave more easily at a real step or island. A metal atom can also do so with one of the face's O, as at a kink, and in a further run with one halogen. Either can give etching, which may or may not be real. Where DFT's layers of a compound film's own elements, or of Al or Zn, gather into islands, atoms also pass straight between those and the solids, which can speed etching as well as growth, though a step's values are a lone adatom's. Other atoms first have to leave theirs.", "simulation": "Our own mean-field rate equations, with 15 sites a nm² and nothing fitted to measurements, ran from the clean face for up to 100 cycles. Residues can go on building up for thousands, so even a growth that isn't marked as still changing may later fall, or stop. By-products never return, one with a metal, Si or B but no C or H leaves no faster than its vapour pressure in that functional allows (where it isn't also a reactant, and the calculated solids and 100 Pa of O2 can make it up; RPBE's is often many powers of ten above the others', and can give false etching), and the face keeps its structure. In a cycle, residues stay on top and block the face, and a solid that their chemical potentials favour is only noted. The precursor was also run by itself, on the steps that all its cycles on this face share, and once more with its metal's carbides, nitrides, oxides and phosphides free to grow and one atomic layer of the film within reach. Any carbon of its own can also become graphite, with no barrier, in a third such run, and in no other. In those three its own O, and its N except on a nitride, are crowded as its other fragments are. No other solid has a surface of its own, so the model can miss the growth of an oxide that ends a real window. The cycles ended sooner only where they repeated exactly, or were very slow to integrate. Any others are marked as still changing if their deposit varied by over 5% plus 0.005 atoms a nm² in the last 30, unless they swing. A swing's mean can depend on the time steps. Bare foreign adatoms that are under 1e-20 a site name no solid, unless the face also holds islands of them, or bare carbon chains.", "crowding": "A fragment's binding weakens as in DFT's layers of it, or of one with the same two or more atoms other than H, and steeply beyond the densest, which a small cell can make too sharp for a large ligand. Any other, and NH3, is raised by the layer's spreading pressure times its van der Waals footprint, and if it's volatile by at most its binding. Any attraction in DFT's layers is left out, unless single atoms gather into islands. A gas with a calculated vapour pressure counts as volatile above 1e-4 Pa, a sharp switch that can itself start or stop the growth. Only this cycle's own layers lend their curves, so another cycle on this face may crowd the same fragment differently. A molecule that may lie on top of the layer takes almost no room, so one that evaporates slowly can pile up past a layer. A metal complex's saddle is raised as its reactants are, and any other by the mean of its two sides. There are no hydrogen bonds between unlike species, so NH3 and H2O are hindered too much. In 5678 of our rev-vdW-DF2 calculations of a fragment or a saddle in a layer of another, made after this rule was chosen, the mean rise was 0.52 eV, and 0.80 eV by this rule, whose mean error was 0.50 eV (77% of the rises' mean size). 40% of those layers were of O, CO, Cl or F, and 75% on pure metals. A full layer can jam, since a step's products need their whole size in it, which can give a false lack of growth. Growth can be very sensitive to those sizes: making one residue 7% smaller cut one cycle's a hundredfold, and giving fragments that differ only in H their own sizes, in place of one, moved some onsets by over 200 K, in several functionals alike. The model also assumes that H crowds only H, that bare metal atoms crowd only each other, that a co-reactant's own O, N, halogen, Si, B, Al or Zn species crowd only each other (but for O beside a halide or oxide precursor), and that all the rest crowd each other. In DFT's layers those groups do crowd each other. The assumption stands in for a real layer's defects and for reactions on top of it, so the groups' amounts can add up to more than a real face holds. One further run has a single group. Where a layer was calculated in two cells, and its lone fragment binds more strongly in the wider one than in the narrower, that gain is left out, as is any smaller repulsion."}, "checks_against_measurements": ["This model missed our pass mark against published processes (70% of each outcome right, and temperatures within 50 K, better than guessing their median and 75% in order). So did an earlier version, whose cases guided its changes. It ran at its own doses, on flat faces, and is fitted to no case, but wasn't built blind to any. Growth counted, self-limited or not, at any temperature that the paper tried, unless one foreign solid stayed favoured. The figures are rev-vdW-DF2's. Its new cases are too few for a pass. Of 6 processes that grew the metal, it grew it in 3, but all of those are just old cases with one more dose. In 6 that grew an oxide or a nitride, it grew no metal, but nothing else either. For 7 precursors, its temperatures of decomposition were a mean 219 K from the published ones (42% of the absolute temperature; +162 K with its sign), or 120 K (23%; +40 K) if their carbon can become graphite, against 85 K for guessing their median. Many of the published ones are only upper bounds, and one is disputed. On the old cases, which are no test of the changes, it grew the metal in 19 of the 24 that did (RPBE in 4, and rev-vdW-DF2 in 2 if every adsorbate crowds every other), and wrongly in 3 of the 11 that didn't. It was off by 78 K (16%; +58 K) in 18 lowest reported temperatures of growth, against 47 K for guessing, and by 267 K (50%; +255 K) in 8 of decomposition, or 126 K (24%; +37 K) with graphite, against 86 K. Temperatures outside 50 to 650 °C count as those ends, and without graphite 9 of the 15 precursors didn't decompose below 650 °C. Most of the processes that grew the metal burn the ligands of Ru, Rh or Ir, and none confirms the model's growth from a chloride, or of a silicide or an aluminide.", "Against the tabulated enthalpies of 26 whole reactions of 12 precursors (halides, carbonyls and RuO₄), for each molecule of precursor, the mean absolute error was 1.57 eV (47% of the mean size) in rev-vdW-DF2, 1.59 (47%) in r²SCAN+rVV10, 1.94 (57%) in optB88-vdW and 1.76 (52%) in RPBE. Every one was too far uphill in every method, so the methods' spread doesn't show this error. VASP repeated three of them in all but RPBE, and was a further 0.05 to 0.36 eV uphill (2% to 13% of the error). In rev-vdW-DF2, 93 differences between them of over 0.3 eV (5.1 on average) were 15% off, and 95% had the right sign. So rev-vdW-DF2 missed our pass mark (0.5 eV and 15%). For 3 that burn two precursors' ligands, the mean absolute error was 5.53 eV (8.9% of the mean size) in rev-vdW-DF2, 4.46 (7.1%) in r²SCAN+rVV10, 5.67 (9.1%) in optB88-vdW and 4.88 (7.8%) in RPBE. So rev-vdW-DF2 missed our pass mark (the same).", "Against 15 barriers of small molecules on Ru, Rh, Ir and NiAl, derived from measurements (three are those of functionals that match molecular beams, one of them RPBE), the mean absolute error was 0.41 eV (46% of the mean size) in rev-vdW-DF2, 0.50 (55%) in r²SCAN+rVV10, 0.35 (39%) in optB88-vdW and 0.16 (18%) in RPBE. On average rev-vdW-DF2 put the 7 from the gas 0.56 eV (77%) too low, the 5 splittings on the surface 0.29 eV (31%) too low and the 3 recombinations 0.28 eV (22%) too high. In rev-vdW-DF2, 29 differences between them of over 0.2 eV (0.87 on average) were 58% off, and 86% had the right sign. So rev-vdW-DF2 missed our pass mark (0.2 eV and 25%, with differences under 50% off and 85% right in sign). RPBE met it. Trends between faces are barely tested. No measured case had a halogen, a precursor or a large ligand, or was on Mo or a silicide.", "Against 9 binding energies of H, O and small molecules on Ru, Rh and Ir, derived from measurements, the mean absolute error was 0.33 eV (29% of the mean size) in rev-vdW-DF2, 0.49 (43%) in r²SCAN+rVV10, 0.33 (29%) in optB88-vdW and 0.29 (25%) in RPBE. In rev-vdW-DF2, all of them were too strong. RPBE's error is mostly that of NH₃ and two alkanes, which it binds too weakly or not at all. In rev-vdW-DF2, 7 differences between them of over 0.2 eV (0.61 on average) were 25% off, and 100% had the right sign. So rev-vdW-DF2 missed our pass mark (0.2 eV and 25%, with differences under 50% off and 85% right in sign). Trends between faces are barely tested. No measured case had a halogen, a precursor or a large ligand, or was on Mo or a compound."], "this_network": {"fragments": 117, "steps": {"with a saddle": 200, "with no saddle on their lowest proposed path": 2, "with an estimated top": 6, "left out for want of a value": 1}, "layers": 12, "left_out": ["CH3CH* + O* → CH3C* + OH*"]}, "how_steps_are_given": "Each functional's list is the reaction energy and the barrier (electronic, in eV), and log10 of the rate constant per second at 200, 300 and 400 °C. All are for the bare face, and count from reactants that lie apart, so crowding changes them. A rate is the constant times each reactant's coverage, and a landing's is for one site at its dose's pressure. The bonds and the prefactor are rev-vdW-DF2's, and the prefactor goes with the electronic barrier at 300 °C. The lists of fastest steps rank only scissions, chosen transfers and desorption, and not additions or most other reverse steps, which may be faster.", "cycle": {"simulation": "rev-vdW-DF2's at 325 °C", "outcome": "self-limited growth", "its last cycle's balance for each Ir atom, to two figures, without traces but with side reactions, which an endless supply of gas can make huge": "1.1 Ir(EtCp)(chd)(g) + 2e+06 O3(g) + H2(g) → Ir(s) + 0.066 IrO3(g) + 0.14 C6H6(g) + 13 CO2(g) + 2.9e+06 O2(g) + 9.7 H2O(g)", "route": "One closed route along that cycle's net flows, for one unit of Ir. Others run beside it, so its net reaction needn't be the balance. On balance this route takes up no H2.", "net": {"reaction": "Ir(EtCp)(chd)(g) + 69/2 O3(g) → Ir(s) + 13 CO2(g) + 69/2 O2(g) + 17/2 H2O(g)", "electronic energy, and free energy at 200, 300 and 400 °C with each gas at 1 bar, in eV": {"rev-vdW-DF2": [-117.37, -131.08, -134.06, -136.97], "r²SCAN+rVV10": [-133.64, -147.36, -150.34, -153.25], "optB88-vdW": [-119.19, -132.91, -135.89, -138.8], "RPBE": [-122.14, -135.85, -138.84, -141.74]}, "agreement": "The functionals agree on the sign at 300 °C, where they differ by up to 16.28 eV, or 12% of its mean size.", "by_other_methods": {"about": "Enthalpy at 298 K, partly from measurement. The gases and the solid's free atoms are in each method, in Gaussians, with rev-vdW-DF2's vibrations. The atoms condense by their elements' measured enthalpies of sublimation (CRC Handbook, 2000), and a compound forms from its elements in rev-vdW-DF2. It has no spin–orbit coupling, whose lowering of a heavy atom would put deposition further downhill. No rate or simulation uses it. Against the tabulated enthalpies of 12 reductions of gaseous halides and oxides by H₂, the mean absolute error was 0.46 eV (20% of the mean size) in ωB97M-V, 0.55 (23%) in ωB97M(2) and 0.35 (15%) in CCSD(T). So ωB97M-V missed our pass mark (0.5 eV and 15%). On the 26 reactions by which the slabs' methods were checked, the mean absolute error was 0.72 eV (21% of the mean size) in ωB97M-V, 0.85 (25%) in ωB97M(2) and 0.32 (9.4%) in CCSD(T). On the 3 that burn ligands, the mean absolute error was 1.68 eV (2.7% of the mean size) in ωB97M-V, 1.68 (2.7%) in ωB97M(2) and 0.32 (2.1%) in CCSD(T) (on the 1 that gave a value). No scored case had Rh or Ir.", "enthalpy_at_25_°C_eV": {"CCSD(T)": -129.67, "ωB97M-V": -140.01, "ωB97M(2)": -138.13}}}, "doses": [{"dose": "Ir(EtCp)(chd)", "sum": "Ir(EtCp)(chd)(g) → Ir(s) + CCHCHC(C)CHC* + CCHCHCHC* + 11/2 H2(g) + C*", "steps": [{"step": "Ir(EtCp)(chd)(g) → Ir(EtCp)(chd)*", "rev-vdW-DF2": [-1.29, 0.0, 3.6, 3.6, 3.5], "r²SCAN+rVV10": [-1.71, 0.0, 3.6, 3.6, 3.5], "optB88-vdW": [-1.39, 0.0, 3.6, 3.6, 3.5], "RPBE": [0.55, 0.55, -7.9, -6.9, -6.1]}, {"step": "Ir(EtCp)(chd)* → Ir(chd)* + (EtCp)*", "note": "Its top is the highest of several saddles.", "rev-vdW-DF2": [-2.9, 0.42, 9.3, 9.9, 10.4], "r²SCAN+rVV10": [-3.12, 0.38, 9.8, 10.3, 10.7], "optB88-vdW": [-2.75, 0.55, 8.0, 8.8, 9.4], "RPBE": [-2.21, 1.06, 2.5, 4.3, 5.6], "bonds_at_the_saddle": "Ir–C 2.13 Å", "log10_prefactor": 13.6}, {"step": "Ir(chd)* → Ir(cyclo[CH2CHCHCHCHCH])* + H*", "rev-vdW-DF2": [-0.08, 0.57, 8.1, 8.8, 9.4], "r²SCAN+rVV10": [-0.14, 0.59, 7.8, 8.7, 9.2], "optB88-vdW": [-0.04, 0.58, 8.0, 8.8, 9.3], "RPBE": [0.04, 0.87, 4.9, 6.2, 7.2], "bonds_at_the_saddle": "C–H 1.53 Å", "log10_prefactor": 13.9}, {"step": "(EtCp)* → cyclo[C(CHCH3)CHCHCHCH]* + H*", "rev-vdW-DF2": [-0.56, 0.42, 9.7, 10.3, 10.8], "r²SCAN+rVV10": [-0.69, 0.35, 10.5, 10.9, 11.3], "optB88-vdW": [-0.5, 0.51, 8.7, 9.5, 10.0], "RPBE": [-0.36, 0.56, 8.2, 9.0, 9.7], "bonds_at_the_saddle": "C–H 1.39 Å", "log10_prefactor": 14.0}, {"step": "Ir(cyclo[CH2CHCHCHCHCH])* → Ir* + cyclo[CH2CHCHCHCHCH]*", "rev-vdW-DF2": [0.1, 0.68, 4.5, 5.6, 6.4], "r²SCAN+rVV10": [0.0, 0.62, 5.2, 6.2, 6.9], "optB88-vdW": [0.19, 0.78, 3.5, 4.8, 5.7], "RPBE": [0.91, 1.55, -4.7, -2.0, -0.1], "bonds_at_the_saddle": "Ir–C 2.31 Å", "log10_prefactor": 11.6}, {"step": "cyclo[C(CHCH3)CHCHCHCH]* → cyclo[C(CHCH2)CHCHCHCH]* + H*", "rev-vdW-DF2": [-0.11, 0.69, 6.5, 7.6, 8.4], "r²SCAN+rVV10": [-0.17, 0.67, 6.8, 7.9, 8.6], "optB88-vdW": [-0.03, 0.81, 5.4, 6.7, 7.6], "RPBE": [0.09, 0.87, 4.6, 6.1, 7.1], "bonds_at_the_saddle": "C–H 1.48 Å", "log10_prefactor": 13.7}, {"step": "cyclo[C(CHCH2)CHCHCHCH]* → cyclo[C(CHCH)CHCHCHCH]* + H*", "rev-vdW-DF2": [0.07, 0.71, 6.8, 8.0, 8.8], "r²SCAN+rVV10": [-0.05, 0.63, 7.7, 8.7, 9.4], "optB88-vdW": [0.15, 0.82, 5.6, 7.0, 7.9], "RPBE": [0.12, 0.77, 6.1, 7.4, 8.3], "bonds_at_the_saddle": "C–H 1.47 Å", "log10_prefactor": 14.2}, {"step": "cyclo[C(CHCH)CHCHCHCH]* → cyclo[C(CHC)CHCHCHCH]* + H*", "rev-vdW-DF2": [0.06, 0.56, 8.6, 9.4, 10.0], "r²SCAN+rVV10": [0.03, 0.53, 8.9, 9.7, 10.3], "optB88-vdW": [0.1, 0.62, 8.0, 8.9, 9.6], "RPBE": [0.09, 0.58, 8.3, 9.2, 9.8], "bonds_at_the_saddle": "C–H 1.54 Å", "log10_prefactor": 14.3}, {"step": "cyclo[C(CHC)CHCHCHCH]* → cyclo[C(CHC)CCHCHCH]* + H*", "rev-vdW-DF2": [0.53, 1.11, 2.8, 4.6, 5.9], "r²SCAN+rVV10": [0.48, 1.11, 2.7, 4.6, 5.9], "optB88-vdW": [0.61, 1.22, 1.5, 3.6, 5.0], "RPBE": [0.58, 1.19, 1.9, 3.9, 5.3], "bonds_at_the_saddle": "C–H 1.56 Å", "log10_prefactor": 14.3}, {"step": "cyclo[CH2CHCHCHCHCH]* → C6H6* + H*", "rev-vdW-DF2": [-0.47, 0.44, 9.3, 9.9, 10.4], "r²SCAN+rVV10": [-0.54, 0.41, 9.6, 10.2, 10.6], "optB88-vdW": [-0.41, 0.54, 8.2, 9.0, 9.6], "RPBE": [-0.35, 0.55, 8.1, 9.0, 9.6], "bonds_at_the_saddle": "C–H 1.50 Å", "log10_prefactor": 13.8}, {"step": "cyclo[C(CHC)CCHCHCH]* → cyclo[C(CHC)CCCHCH]* + H*", "rev-vdW-DF2": [0.47, 1.09, 3.6, 5.5, 6.9], "r²SCAN+rVV10": [0.55, 1.16, 3.0, 5.0, 6.4], "optB88-vdW": [0.32, 1.01, 4.5, 6.3, 7.5], "RPBE": [0.08, 0.84, 6.3, 7.8, 8.8], "bonds_at_the_saddle": "C–H 1.49 Å", "log10_prefactor": 15.2}, {"step": "C6H6* → cyclo[CCHCHCHCHCH]* + H*", "rev-vdW-DF2": [0.56, 1.2, 2.2, 4.2, 5.7], "r²SCAN+rVV10": [0.47, 1.16, 2.6, 4.5, 5.9], "optB88-vdW": [0.62, 1.29, 1.2, 3.4, 4.9], "RPBE": [0.6, 1.26, 1.6, 3.7, 5.2], "bonds_at_the_saddle": "C–H 1.58 Å", "log10_prefactor": 14.7}, {"step": "cyclo[C(CHC)CCCHCH]* → CCHCHC(C)CHC*", "note": "Its top is the highest of several saddles.", "rev-vdW-DF2": [-0.96, 0.18, 11.5, 11.8, 12.0], "r²SCAN+rVV10": [-1.16, 0.16, 11.7, 11.9, 12.1], "optB88-vdW": [-0.8, 0.26, 10.6, 11.0, 11.3], "RPBE": [-0.69, 0.26, 10.6, 11.0, 11.3], "bonds_at_the_saddle": "C–C 1.81 Å", "log10_prefactor": 13.3}, {"step": "cyclo[CCHCHCHCHCH]* → cyclo[CCCHCHCHCH]* + H*", "rev-vdW-DF2": [0.26, 1.01, 3.8, 5.6, 6.9], "r²SCAN+rVV10": [0.37, 1.17, 2.1, 4.2, 5.7], "optB88-vdW": [0.09, 0.84, 5.6, 7.1, 8.1], "RPBE": [-0.25, 0.51, 9.1, 10.0, 10.7], "bonds_at_the_saddle": "C–H 1.23 Å", "log10_prefactor": 14.5}, {"step": "cyclo[CCCHCHCHCH]* → CCHCHCHCHC*", "rev-vdW-DF2": [-0.6, 1.0, 3.3, 5.1, 6.3], "r²SCAN+rVV10": [-0.85, 1.04, 2.9, 4.7, 6.0], "optB88-vdW": [-0.36, 1.08, 2.5, 4.4, 5.7], "RPBE": [-0.09, 1.03, 3.0, 4.8, 6.1], "bonds_at_the_saddle": "C–C 1.85 Å", "log10_prefactor": 13.9}, {"step": "CCHCHCHCHC* → CCHCHCHCC* + H*", "rev-vdW-DF2": [0.47, 1.58, -1.3, 1.4, 3.4], "r²SCAN+rVV10": [0.55, 1.74, -3.0, 0.0, 2.2], "optB88-vdW": [0.34, 1.5, -0.5, 2.1, 4.0], "RPBE": [0.12, 1.29, 1.7, 4.0, 5.5], "bonds_at_the_saddle": "C–H 1.41 Å", "log10_prefactor": 15.3}, {"step": "CCHCHCHCC* → CCHCHCHC* + C*", "rev-vdW-DF2": [-0.56, 0.9, 4.0, 5.6, 6.7], "r²SCAN+rVV10": [-0.75, 0.92, 3.8, 5.4, 6.6], "optB88-vdW": [-0.4, 1.0, 3.0, 4.8, 6.0], "RPBE": [-0.23, 1.04, 2.5, 4.4, 5.7], "bonds_at_the_saddle": "C–C 1.92 Å", "log10_prefactor": 13.5}, {"step": "2 H* → H2*", "times": "11/2", "rev-vdW-DF2": [0.96, 1.01, 4.0, 6.0, 7.3], "r²SCAN+rVV10": [1.18, 1.19, 2.2, 4.4, 6.0], "optB88-vdW": [0.88, 0.95, 4.7, 6.5, 7.8], "RPBE": [0.77, 0.93, 4.9, 6.7, 7.9], "bonds_at_the_saddle": "H–H 0.76 Å", "log10_prefactor": 14.9}, {"step": "H2* → H2(g)", "times": "11/2", "rev-vdW-DF2": [0.05, 0.05, 11.1, 11.0, 11.0], "r²SCAN+rVV10": [0.06, 0.06, 11.0, 10.9, 10.9], "optB88-vdW": [0.06, 0.06, 11.0, 10.9, 10.9], "RPBE": [-0.02, 0.0, 11.8, 11.6, 11.5], "log10_prefactor": 11.4}, {"step": "Ir* → Ir(s)", "reaction_energy_eV": {"rev-vdW-DF2": -1.83, "r²SCAN+rVV10": -1.93, "optB88-vdW": -1.73, "RPBE": -1.72}}]}, {"dose": "O3", "sum": "CCHCHC(C)CHC* + CCHCHCHC* + 69/2 O3(g) + C* → 13 CO2(g) + 69/2 O2(g) + 3 H2O(g) + 11/2 O*", "steps": [{"step": "CCHCHC(C)CHC* → CCHCHCCHC* + C*", "rev-vdW-DF2": [0.07, 1.46, -2.2, 0.4, 2.3], "r²SCAN+rVV10": [-0.01, 1.42, -1.8, 0.8, 2.6], "optB88-vdW": [0.04, 1.51, -2.7, 0.1, 2.0], "RPBE": [0.05, 1.61, -3.8, -0.9, 1.2], "bonds_at_the_saddle": "C–C 2.71 Å", "log10_prefactor": 13.3}, {"step": "CCHCHCCHC* → CHCCHCHC* + C*", "rev-vdW-DF2": [0.17, 1.29, -0.2, 2.1, 3.8], "r²SCAN+rVV10": [0.1, 1.31, -0.5, 1.9, 3.6], "optB88-vdW": [0.2, 1.27, -0.1, 2.2, 3.9], "RPBE": [0.21, 1.31, -0.4, 1.9, 3.6], "bonds_at_the_saddle": "C–C 2.23 Å", "log10_prefactor": 13.4}, {"step": "CHCCHCHC* → CCHCHC* + CH*", "note": "Its lowest proposed path had no saddle. Any further barrier is the height of a pose on that path over the lowest one.", "rev-vdW-DF2": [-0.46, 3.3, 4.9, 6.1], "r²SCAN+rVV10": [-0.66, 0.95, 3.2, 4.9, 6.1], "optB88-vdW": [-0.28, 0.99, 2.8, 4.5, 5.8], "RPBE": [-0.27, 0.98, 2.9, 4.6, 5.8], "log10_prefactor": 13.2}, {"step": "CCHCHC* → CHCHC* + C*", "rev-vdW-DF2": [0.53, 1.65, -3.9, -0.9, 1.2], "r²SCAN+rVV10": [0.42, 1.69, -4.3, -1.3, 0.9], "optB88-vdW": [0.54, 1.65, -4.0, -0.9, 1.2], "RPBE": [0.57, 1.69, -4.3, -1.2, 0.9], "bonds_at_the_saddle": "C–C 2.13 Å", "log10_prefactor": 13.6}, {"step": "O3(g) → O3*", "times": "69/2", "rev-vdW-DF2": [-2.67, 0.0, 5.1, 5.0, 5.0], "r²SCAN+rVV10": [-3.07, 0.0, 5.1, 5.0, 5.0], "optB88-vdW": [-2.73, 0.0, 5.1, 5.0, 5.0], "RPBE": [-1.75, 0.0, 5.1, 5.0, 5.0]}, {"step": "O3* → O2* + O*, with no saddle by assumption", "times": "69/2", "note": "Many starts of O3* fell apart as they relaxed on the learned potential PET-MAD, so the simulation lets it split and rejoin with no saddle, beside any path that has one. DFT didn't test that.", "reaction_energy_eV": {"rev-vdW-DF2": -2.21, "r²SCAN+rVV10": -2.34, "optB88-vdW": -2.23, "RPBE": -2.12}}, {"step": "O2* → O2(g)", "times": "69/2", "rev-vdW-DF2": [1.59, 1.59, 0.3, 3.2, 5.1], "r²SCAN+rVV10": [1.55, 1.55, 0.8, 3.6, 5.5], "optB88-vdW": [1.61, 1.61, 0.2, 3.0, 5.0], "RPBE": [0.87, 0.87, 8.0, 9.5, 10.5], "log10_prefactor": 17.2}, {"step": "CCHCHCHC* + O* → CCHCH(O)CHC*", "rev-vdW-DF2": [0.71, 1.25, -1.2, 1.1, 2.8], "r²SCAN+rVV10": [0.72, 1.4, -2.8, -0.2, 1.6], "optB88-vdW": [0.77, 1.26, -1.2, 1.1, 2.7], "RPBE": [0.76, 1.26, -1.3, 1.0, 2.7], "bonds_at_the_saddle": "C–O 2.01 Å", "log10_prefactor": 12.1}, {"step": "CCHCH(O)CHC* → CCHCHO* + CHC*", "rev-vdW-DF2": [0.11, 0.87, 5.2, 6.7, 7.8], "r²SCAN+rVV10": [0.01, 0.9, 4.9, 6.5, 7.6], "optB88-vdW": [0.09, 0.84, 5.5, 7.0, 8.0], "RPBE": [-0.01, 0.87, 5.2, 6.8, 7.9], "bonds_at_the_saddle": "C–C 2.26 Å", "log10_prefactor": 14.4}, {"step": "CCHCHO* → CCHCO* + H*", "times": "2", "rev-vdW-DF2": [-0.08, 0.65, 7.9, 8.9, 9.6], "r²SCAN+rVV10": [-0.07, 0.68, 7.5, 8.5, 9.3], "optB88-vdW": [-0.04, 0.71, 7.1, 8.3, 9.1], "RPBE": [-0.16, 0.56, 8.8, 9.6, 10.2], "bonds_at_the_saddle": "C–H 1.46 Å", "log10_prefactor": 14.5}, {"step": "CCHCO* → CHC* + CO*", "times": "2", "rev-vdW-DF2": [-0.43, 0.69, 6.9, 8.1, 8.9], "r²SCAN+rVV10": [-0.61, 0.68, 7.0, 8.2, 9.0], "optB88-vdW": [-0.43, 0.67, 7.1, 8.3, 9.1], "RPBE": [-0.52, 0.69, 6.9, 8.2, 9.0], "bonds_at_the_saddle": "C–C 2.06 Å", "log10_prefactor": 14.2}, {"step": "CHCHC* + O* → CCHCHO*", "rev-vdW-DF2": [-0.27, 1.24, 0.0, 2.3, 3.9], "r²SCAN+rVV10": [-0.21, 1.4, -1.7, 0.9, 2.7], "optB88-vdW": [-0.34, 1.2, 0.5, 2.7, 4.2], "RPBE": [-0.44, 1.25, 0.0, 2.3, 3.9], "bonds_at_the_saddle": "C–O 2.19 Å", "log10_prefactor": 13.2}, {"step": "CHC* + O* → CHCO*", "times": "3", "rev-vdW-DF2": [-0.66, 1.32, -1.1, 1.3, 3.0], "r²SCAN+rVV10": [-0.48, 1.48, -2.9, -0.1, 1.8], "optB88-vdW": [-0.74, 1.29, -0.9, 1.5, 3.2], "RPBE": [-0.95, 1.3, -1.0, 1.5, 3.1], "bonds_at_the_saddle": "C–O 2.00 Å", "log10_prefactor": 12.9}, {"step": "CHCO* → CO* + CH*", "times": "3", "rev-vdW-DF2": [-1.31, 0.41, 9.4, 10.1, 10.6], "r²SCAN+rVV10": [-1.49, 0.37, 9.9, 10.5, 10.9], "optB88-vdW": [-1.3, 0.44, 9.2, 9.9, 10.4], "RPBE": [-1.37, 0.39, 9.6, 10.3, 10.8], "bonds_at_the_saddle": "C–C 1.66 Å", "log10_prefactor": 13.7}, {"step": "CH* + O* → HCO*", "times": "4", "rev-vdW-DF2": [0.29, 1.7, -4.9, -1.7, 0.5], "r²SCAN+rVV10": [0.35, 1.84, -6.3, -2.9, -0.5], "optB88-vdW": [0.21, 1.69, -4.7, -1.6, 0.6], "RPBE": [0.12, 1.67, -4.5, -1.4, 0.8], "bonds_at_the_saddle": "C–O 1.88 Å", "log10_prefactor": 13.2}, {"step": "HCO* → CO* + H*", "times": "4", "rev-vdW-DF2": [-1.07, 0.51, 8.8, 9.6, 10.2], "r²SCAN+rVV10": [-1.16, 0.61, 7.7, 8.8, 9.5], "optB88-vdW": [-1.07, 0.5, 8.9, 9.7, 10.3], "RPBE": [-1.24, 0.36, 10.4, 10.9, 11.3], "bonds_at_the_saddle": "C–H 1.18 Å", "log10_prefactor": 14.1}, {"step": "C* + O* → CO*", "times": "4", "rev-vdW-DF2": [-1.25, 1.87, -6.5, -3.0, -0.6], "r²SCAN+rVV10": [-1.18, 2.06, -8.5, -4.7, -2.0], "optB88-vdW": [-1.36, 1.87, -6.5, -3.0, -0.6], "RPBE": [-1.66, 1.83, -6.0, -2.6, -0.3], "bonds_at_the_saddle": "C–O 1.82 Å", "log10_prefactor": 13.4}, {"step": "CO* + O* → CO2*", "times": "13", "rev-vdW-DF2": [0.8, 1.28, -0.9, 1.5, 3.2], "r²SCAN+rVV10": [0.99, 1.42, -2.3, 0.4, 2.2], "optB88-vdW": [0.75, 1.3, -1.0, 1.4, 3.0], "RPBE": [0.36, 1.35, -1.5, 1.0, 2.7], "bonds_at_the_saddle": "O–C 1.76 Å", "log10_prefactor": 12.8}, {"step": "CO2* → CO2(g)", "times": "13", "rev-vdW-DF2": [0.17, 0.17, 12.3, 12.5, 12.6], "r²SCAN+rVV10": [0.26, 0.26, 11.4, 11.7, 11.9], "optB88-vdW": [0.22, 0.22, 11.8, 12.0, 12.2], "RPBE": [-0.1, 0.0, 13.0, 13.1, 13.1], "log10_prefactor": 14.0}, {"step": "H* + O* → OH*", "times": "6", "rev-vdW-DF2": [0.26, 1.18, 1.0, 3.1, 4.6], "r²SCAN+rVV10": [0.29, 1.33, -0.6, 1.8, 3.5], "optB88-vdW": [0.25, 1.21, 0.7, 2.9, 4.4], "RPBE": [0.2, 1.17, 1.1, 3.2, 4.7], "bonds_at_the_saddle": "O–H 1.43 Å", "log10_prefactor": 13.5}, {"step": "2 OH* → H2O* + O*", "times": "3", "rev-vdW-DF2": [-0.49, 0.0, 13.0, 13.1, 13.1], "r²SCAN+rVV10": [-0.47, 0.0, 13.0, 13.1, 13.1], "optB88-vdW": [-0.48, 0.0, 13.0, 13.1, 13.1], "RPBE": [-0.58, 0.0, 13.0, 13.1, 13.1], "bonds_at_the_saddle": "O–H 1.23 Å, H–O 1.20 Å", "log10_prefactor": 13.1}, {"step": "H2O* → H2O(g)", "times": "3", "rev-vdW-DF2": [0.53, 0.53, 10.0, 10.8, 11.3], "r²SCAN+rVV10": [0.7, 0.7, 8.2, 9.3, 10.1], "optB88-vdW": [0.52, 0.52, 10.1, 10.9, 11.4], "RPBE": [0.08, 0.08, 13.0, 13.1, 13.1], "log10_prefactor": 15.5}]}, {"dose": "H2", "sum": "11/2 H2(g) + 11/2 O* → 11/2 H2O(g)", "steps": [{"step": "H2(g) → H2*", "times": "11/2", "rev-vdW-DF2": [-0.05, 0.0, 5.8, 5.7, 5.7], "r²SCAN+rVV10": [-0.06, 0.0, 5.8, 5.7, 5.7], "optB88-vdW": [-0.06, 0.0, 5.8, 5.7, 5.7], "RPBE": [0.02, 0.02, 5.8, 5.7, 5.7]}, {"step": "H2* → 2 H*", "times": "11/2", "rev-vdW-DF2": [-0.96, 0.06, 10.7, 10.8, 10.9], "r²SCAN+rVV10": [-1.18, 0.0, 11.3, 11.3, 11.3], "optB88-vdW": [-0.88, 0.07, 10.6, 10.7, 10.8], "RPBE": [-0.77, 0.16, 9.6, 9.9, 10.1], "bonds_at_the_saddle": "H–H 0.76 Å", "log10_prefactor": 11.3}, {"step": "H* + O* → OH*", "times": "11/2", "values": "as above"}, {"step": "OH* + H* → H2O*", "times": "11/2", "rev-vdW-DF2": [-0.23, 0.56, 7.7, 8.6, 9.3], "r²SCAN+rVV10": [-0.18, 0.68, 6.4, 7.5, 8.4], "optB88-vdW": [-0.23, 0.57, 7.5, 8.5, 9.2], "RPBE": [-0.38, 0.49, 8.4, 9.3, 9.8], "bonds_at_the_saddle": "O–H 1.48 Å", "log10_prefactor": 13.6}, {"step": "H2O* → H2O(g)", "times": "11/2", "values": "as above"}]}]}, "competing_reactions": {"fastest_steps_of_each_reactant_and_ligand": {"Ir(EtCp)(chd)*": [{"step": "Ir(EtCp)(chd)* → Ir(chd)* + (EtCp)*", "values": "as above"}, {"step": "Ir(EtCp)(chd)* → Ir(cyclo[CH2CHCHCHCHCH])(EtCp)* + H*", "rev-vdW-DF2": [-2.67, 0.52, 8.6, 9.6, 10.2], "r²SCAN+rVV10": [-2.94, 0.67, 7.0, 8.2, 9.1], "optB88-vdW": [-2.51, 0.51, 8.7, 9.6, 10.2], "RPBE": [-1.53, 0.06, 13.0, 13.1, 13.1], "bonds_at_the_saddle": "C–H 1.61 Å", "log10_prefactor": 14.1}, {"step": "Ir(EtCp)(chd)* → Ir(cyclo[C(CHCH3)CHCHCHCH])(chd)* + H*", "rev-vdW-DF2": [-2.99, 0.61, 8.1, 9.1, 9.9], "r²SCAN+rVV10": [-3.33, 0.62, 7.9, 9.0, 9.8], "optB88-vdW": [-2.77, 0.73, 6.8, 8.0, 9.0], "RPBE": [-1.42, 0.77, 6.4, 7.7, 8.7], "bonds_at_the_saddle": "C–H 1.44 Å", "log10_prefactor": 14.5}, {"step": "Ir(EtCp)(chd)* → Ir(EtCp)(chd)(g)", "rev-vdW-DF2": [1.29, 1.29, 5.0, 7.3, 9.0], "r²SCAN+rVV10": [1.71, 1.71, 0.5, 3.6, 5.8], "optB88-vdW": [1.39, 1.39, 3.9, 6.4, 8.2], "RPBE": [-0.55, 0.0, 13.0, 13.1, 13.1], "log10_prefactor": 18.7}], "O3*": [{"step": "O3* → O2* + O*", "note": "Its lowest proposed path had no saddle. Any further barrier is the height of a pose on that path over the lowest one.", "rev-vdW-DF2": [-2.21, 0.0, 12.6, 12.5, 12.5], "r²SCAN+rVV10": [-2.34, 0.0, 12.9, 12.9, 12.8], "optB88-vdW": [-2.23, 0.0, 12.8, 12.8, 12.7], "RPBE": [-2.12, 0.04, 12.0, 12.1, 12.1], "log10_prefactor": 12.5}, {"step": "O3* → O3(g)", "rev-vdW-DF2": [2.67, 2.67, -11.4, -6.6, -3.2], "r²SCAN+rVV10": [3.07, 3.07, -15.6, -10.0, -6.2], "optB88-vdW": [2.73, 2.73, -12.0, -7.1, -3.6], "RPBE": [1.75, 1.75, -1.5, 1.6, 3.7], "log10_prefactor": 16.9}], "H2*": [{"step": "H2* → H2(g)", "values": "as above"}, {"step": "H2* → 2 H*", "values": "as above"}], "(EtCp)*": [{"step": "(EtCp)* → cyclo[C(CHCH3)CHCHCHCH]* + H*", "values": "as above"}, {"step": "(EtCp)* + O* → cyclo[C(CHCH3)CHCHCHCH]* + OH*", "rev-vdW-DF2": [-0.3, 1.06, 3.0, 4.8, 6.0], "r²SCAN+rVV10": [-0.4, 1.13, 2.3, 4.2, 5.5], "optB88-vdW": [-0.25, 1.07, 3.0, 4.7, 6.0], "RPBE": [-0.16, 1.02, 3.4, 5.1, 6.3], "bonds_at_the_saddle": "C–H 1.43 Å, H–O 1.15 Å", "log10_prefactor": 14.1}], "chd*": [{"step": "chd* → cyclo[CH2CHCHCHCHCH]* + H*", "rev-vdW-DF2": [-0.48, 0.44, 9.2, 9.8, 10.3], "r²SCAN+rVV10": [-0.6, 0.4, 9.6, 10.2, 10.6], "optB88-vdW": [-0.42, 0.53, 8.2, 9.0, 9.6], "RPBE": [-0.35, 0.56, 7.9, 8.8, 9.4], "bonds_at_the_saddle": "C–H 1.48 Å", "log10_prefactor": 13.7}, {"step": "chd* → chd(g)", "rev-vdW-DF2": [2.53, 2.53, -7.9, -3.2, 0.0], "r²SCAN+rVV10": [2.96, 2.96, -12.5, -7.0, -3.3], "optB88-vdW": [2.38, 2.38, -6.3, -1.9, 1.1], "RPBE": [0.81, 0.81, 10.5, 11.9, 12.9], "log10_prefactor": 19.0}]}, "the_precursor_alone": {"about": "One dose and purge of the precursor on the clean face at 400 °C, in rev-vdW-DF2's simulation.", "gases_given_off_less_taken_up_per_nm2": {"H2(g)": 7.2, "Ir(EtCp)(chd)(g)": -1.4, "C6H6(g)": 0.3}, "left_on_each_nm2": {"CCHCHC(C)CHC*": 1.3, "CCHCHCHC*": 1.1, "CCHCHC*": 0.45, "C*": 0.38}, "one_of_its_routes": "Ir(EtCp)(chd)(g) → Ir(s) + C6H6(g) + CCHCHC(C)CHC* + 4 H2(g)", "steps": [{"step": "Ir(EtCp)(chd)(g) → Ir(EtCp)(chd)*", "values": "as above"}, {"step": "Ir(EtCp)(chd)* → Ir(chd)* + (EtCp)*", "values": "as above"}, {"step": "Ir(chd)* → Ir(cyclo[CH2CHCHCHCHCH])* + H*", "values": "as above"}, {"step": "(EtCp)* → cyclo[C(CHCH3)CHCHCHCH]* + H*", "values": "as above"}, {"step": "Ir(cyclo[CH2CHCHCHCHCH])* → Ir* + cyclo[CH2CHCHCHCHCH]*", "values": "as above"}, {"step": "cyclo[C(CHCH3)CHCHCHCH]* → cyclo[C(CHCH2)CHCHCHCH]* + H*", "values": "as above"}, {"step": "cyclo[C(CHCH2)CHCHCHCH]* → cyclo[C(CHCH)CHCHCHCH]* + H*", "values": "as above"}, {"step": "cyclo[C(CHCH)CHCHCHCH]* → cyclo[C(CHC)CHCHCHCH]* + H*", "values": "as above"}, {"step": "cyclo[C(CHC)CHCHCHCH]* → cyclo[C(CHC)CCHCHCH]* + H*", "values": "as above"}, {"step": "cyclo[CH2CHCHCHCHCH]* → C6H6* + H*", "values": "as above"}, {"step": "cyclo[C(CHC)CCHCHCH]* → cyclo[C(CHC)CCCHCH]* + H*", "values": "as above"}, {"step": "cyclo[C(CHC)CCCHCH]* → CCHCHC(C)CHC*", "values": "as above"}, {"step": "C6H6* → C6H6(g)", "rev-vdW-DF2": [2.29, 2.29, -6.0, -1.8, 1.1], "r²SCAN+rVV10": [2.73, 2.73, -10.8, -5.8, -2.3], "optB88-vdW": [2.04, 2.04, -3.4, 0.3, 2.9], "RPBE": [0.5, 0.5, 13.0, 13.1, 13.1], "log10_prefactor": 18.3}, {"step": "2 H* → H2*", "times": "4", "values": "as above"}, {"step": "H2* → H2(g)", "times": "4", "values": "as above"}, {"step": "Ir* → Ir(s)", "values": "as above"}]}, "by_thermodynamics": {"about": "Each reactant's most favourable overall reaction by itself or with the film, whatever its rate, among the calculated solids and this network's gases, by rev-vdW-DF2's free energy at 300 °C.", "Ir(EtCp)(chd)": {"reaction": "Ir(EtCp)(chd)(g) → Ir(s) + 35/4 C(s) + 17/4 CH4(g)", "electronic energy, and free energy at 200, 300 and 400 °C with each gas at 1 bar, in eV": {"rev-vdW-DF2": [-5.58, -7.75, -8.15, -8.54], "r²SCAN+rVV10": [-5.75, -7.93, -8.33, -8.71], "optB88-vdW": [-5.77, -7.94, -8.34, -8.73], "RPBE": [-4.66, -6.84, -7.24, -7.62]}, "agreement": "The functionals agree on the sign at 300 °C, where they differ by up to 1.10 eV, or 14% of its mean size."}, "O3": {"reaction": "3/2 Ir(s) + O3(g) → 3/2 IrO2(s)", "electronic energy, and free energy at 200, 300 and 400 °C with each gas at 1 bar, in eV": {"rev-vdW-DF2": [-5.52, -4.38, -4.16, -3.93], "r²SCAN+rVV10": [-6.27, -5.12, -4.9, -4.68], "optB88-vdW": [-5.96, -4.81, -4.59, -4.37], "RPBE": [-4.19, -3.04, -2.82, -2.6]}, "agreement": "The functionals agree on the sign at 300 °C, where they differ by up to 2.08 eV, or 51% of its mean size."}, "H2": "none"}, "decomposition_in_the_gas": {"method": "Single points in Gaussian bases in our DFT code, on PBE0-D3(BJ) structures, for the single steps that a search with the learned potential OrbMol-v2 found likeliest. Saddles have transition-state theory's rates, and bonds that break without one a ceiling, from rejoining at every collision. The rates are for 10 Pa of the vapour in 100 Pa of N2, and are forward ones alone, so less is lost where the products rejoin. Surfaces, chains and routes of several steps aren't counted, and can be far faster. Against 5 measured rates of silanes' and aluminium alkyls' eliminations at high pressure, the rates were off by a mean factor of 18.1 in ωB97M-V, 19.8 in PBE0-D3(BJ) and 86.0 in r²SCAN-D4. As free-energy barriers, in ωB97M-V, 8 differences between them of over 0.2 eV (0.68 on average) were 29% off, and 100% had the right sign. So ωB97M-V missed our pass mark (tenfold, with differences under 50% off and 85% right in sign). No transition metal's rate was checked, nor the slowing at low pressure. These rates aren't in the simulation.", "Ir(EtCp)(chd)": {"fastest_at_400_°C": "Ir(EtCp)(chd) → Ir(cyclo[C(CH2)CHCHCHCH])(chd) + CH3", "doubts": ["A cyclic diene can pass its hydrogens to the metal and on to another ligand, or lose them as H2, in several steps, which the total lacks."], "log10 of a ceiling on the calculated channels' forward rate per second at 200, 300 and 400 °C": {"ωB97M-V": [-18.8, -12.1, -7.4], "PBE0-D3(BJ)": [-17.1, -10.7, -6.2], "r²SCAN-D4": [-13.6, -7.8, -3.8], "ωB97M(2)": [-19.1, -12.3, -7.6], "CCSD(T)": [-18.1, -11.6, -7.0]}}, "O3": {"fastest_at_400_°C": "O3 → O2 + O", "log10 of a ceiling on the calculated channels' forward rate per second at 200, 300 and 400 °C": {"ωB97M-V": [0.5, 1.8, 2.7], "PBE0-D3(BJ)": [0.5, 1.8, 2.7], "r²SCAN-D4": [-1.4, 0.2, 1.4], "ωB97M(2)": [0.3, 1.6, 2.5], "CCSD(T)": [-1.6, 0.1, 1.3]}}, "H2": {"fastest_at_400_°C": "H2 → 2 H", "log10 of a ceiling on the calculated channels' forward rate per second at 200, 300 and 400 °C": {"ωB97M-V": [-39.8, -31.6, -25.8], "PBE0-D3(BJ)": [-38.0, -30.1, -24.5], "r²SCAN-D4": [-39.4, -31.3, -25.6], "ωB97M(2)": [-39.8, -31.6, -25.8], "CCSD(T)": [-40.2, -31.9, -26.1]}}}}, "simulated_growth": {"about": "Simulated every 25 °C. Growth is the metal's atoms a nm² in the last cycle, and counts from 0.15. It's unlimited, as in chemical vapour deposition, if it's over 30 or if a dose of the precursor by itself still deposits over a quarter as much after 200 to 1,900 s of it, on the shared steps, which lack any traps or routes that this cycle's add. That deposit may then still be changing, by tenfold or more. What one reactant deposits otherwise is named at about that share, and etching is a net loss of the metal. Such rates assume an endless supply of gas. Self-limited growth needn't be saturated, since the cycle may clear the residues that stop a reactant by itself. A window is where growth is self-limited, the metal's share of the deposit is within 9 at.% of the film's, the precursor doesn't go on depositing with its residues, and no foreign solid is named. One is named only if it's favoured at the end of every dose (in unlimited growth, of the precursor's), among the elements and the incomplete set of compounds, nearly all binary, that were calculated. The face also has to hold over one atom a nm² of each of its foreign elements, even if only in whole ligands, so a solid may be favoured within a window too. Of several, the one that gains most for each of its atoms is named, though another may be more stable. All four functionals put every checked deposition from a halide, a carbonyl or RuO4 too far uphill, by about half of its enthalpy's mean size, so a lack of growth, or etching, may be false even where they agree.", "doubt": "The precursor's carbon has no sink in the model's main runs, so any that stays shuts the face, and limits the growth by assumption. A lack of deposition by the precursor alone, or a window's upper end, is therefore no sign that it's stable. In the other limit, if its carbon can also become graphite with no barrier, which may be too easy, the precursor alone first goes on depositing at 350 °C in rev-vdW-DF2. Only bare C atoms and chains become graphite, so any other fragments can jam the face, and delay that by over 100 K. IrO2 or IrO3 leaves as fast as its vapour pressure in the model allows at 325 to 350 and 425 to 650 °C in rev-vdW-DF2; 500 to 650 °C in r²SCAN+rVV10; 325 to 650 °C in optB88-vdW. That rate is an upper bound, and the pressure can be several powers of ten off, so any etching, onset or end of growth there is unsure. Up to 400 °C the film is etched as IrO3 in only some functionals (400 °C in rev-vdW-DF2; 400 °C in optB88-vdW; 50 to 400 °C in RPBE), so that may be their error. At 50 °C that gas's vapour pressure is about 1e-21 Pa in rev-vdW-DF2, 1e-30 Pa in r²SCAN+rVV10, 1e-22 Pa in optB88-vdW and 1e2 Pa in RPBE. Whether rev-vdW-DF2 has a window rests on which adsorbates are assumed to crowd each other.", "rev-vdW-DF2": {"outcomes": {"50 to 225 °C": "no growth of Ir", "250 to 375 °C": "self-limited growth", "400 to 650 °C": "etching"}, "°C": [100, 150, 200, 250, 300, 350, 400], "Ir in a cycle": [0, 0, 0.0052, 0.45, 1.3, 1.2, -0.42], "Ir from the precursor alone, with no sink for its carbon": [0, 0, 0, 0, 0, 0, 0], "Ir from the precursor alone, if its residues can form solids, and its carbon graphite, with no barrier": [0, 0, 0, 0, 0, 0.45, 3.6], "C left in broken ligands by its first dose": [16, 17, 17, 16, 17, 17, 17], "at_225_°C_where_the_cycles_give_no_growth": {"left_on_each_nm2": {"CCHCHC(C)CHC*": 1.4, "CCHCHC*": 1.3, "C*": 0.083, "CH*": 0.079}, "most_limiting_step": "CCHCHC(C)CHC* → CCHCHCCHC* + C*, in the dose and purge of O3. Its barrier on the bare face is 1.46 eV. Made ten times faster both ways, it raises the growth a few cycles later from 0.12 to 0.32, the most of 58 tried that pile up no residue. Over the last 20 of 200 more cycles the mean growth is 0.3 with that haste, and 0.12 without."}}, "r²SCAN+rVV10": {"outcomes": {"50 to 200 °C": "no growth of Ir", "225 to 550 °C": "self-limited growth", "575 to 650 °C": "etching"}, "°C": [100, 150, 200, 250, 300, 350, 400], "Ir in a cycle": [0, 0, 0, 0.72, 1.5, 1.5, 1.5], "Ir from the precursor alone, with no sink for its carbon": [0, 0, 0, 0, 0, 0, 0], "Ir from the precursor alone, if its residues can form solids, and its carbon graphite, with no barrier": [0, 0, 0, 0, 0, 0, 2.2], "C left in broken ligands by its first dose": [17, 17, 18, 17, 17, 18, 18], "at_200_°C_where_the_cycles_give_no_growth": {"left_on_each_nm2": {"CCHCHC(C)CHC*": 2.4, "CCHCHCHCCHC*": 0.32}, "most_limiting_step": "The face is still slowly filling with C, of which the doses remove less than they bring."}}, "optB88-vdW": {"outcomes": {"50 to 75 °C": "no growth of Ir", "100 °C": "no growth of Ir, with solid C favoured", "125 to 200 °C": "no growth of Ir", "225 to 375 °C": "self-limited growth", "400 to 650 °C": "etching"}, "°C": [100, 150, 200, 250, 300, 350, 400], "Ir in a cycle": [0, 0, 0.022, 0.6, 1.8, 1.6, -0.33], "Ir from the precursor alone, with no sink for its carbon": [0.018, 0, 0, 0, 0, 0, 0], "Ir from the precursor alone, if its residues can form solids, and its carbon graphite, with no barrier": [0.018, 0, 0, 0, 0, 0.87, 4.6], "C left in broken ligands by its first dose": [10, 15, 17, 17, 18, 18, 18], "at_200_°C_where_the_cycles_give_no_growth": {"left_on_each_nm2": {"CCHCHC(C)CHC*": 2.4, "CCHCHCHCCHC*": 0.072}, "most_limiting_step": "cyclo[C(CHC)CCHCHCH]* → cyclo[C(CHC)CCCHCH]* + H*, in the dose and purge of Ir(EtCp)(chd). Its barrier on the bare face is 1.01 eV. Made ten times faster both ways, it raises the growth a few cycles later from 0.022 to 0.11, the most of 52 tried that pile up no residue. Over the last 20 of 200 more cycles the mean growth is 0.11 with that haste, and 0.022 without."}}, "RPBE": {"outcomes": {"50 to 650 °C": "etching"}, "°C": [100, 150, 200, 250, 300, 350, 400], "Ir in a cycle": [-1.5, -6200000, -5800000, -5500000, -5300000, -5100000, -4900000], "Ir from the precursor alone, with no sink for its carbon": [0, 0, 0, 0, 0, 0, 0], "Ir from the precursor alone, if its residues can form solids, and its carbon graphite, with no barrier": [0, 0, 0, 0, 0, 0, 0], "C left in broken ligands by its first dose": [0, 0, 0, 0, 0, 0, 0]}, "rev-vdW-DF2, if every adsorbate crowds every other": {"50 to 200 °C": "no growth of Ir, with solid IrO2 favoured", "225 to 250 °C": "no growth of Ir", "275 °C": "no growth of Ir, with solid C favoured", "300 to 425 °C": "self-limited growth, with solid C favoured", "450 to 600 °C": "etching, with solid C favoured", "625 to 650 °C": "etching"}}, "one_simulated_cycle": {"about": "Cycle 3 of rev-vdW-DF2's simulation at 325 °C, on each nm². Only the largest amounts are given.", "doses": [{"dose": "Ir(EtCp)(chd)", "gases_given_off_less_taken_up": {"H2(g)": 7.3, "Ir(EtCp)(chd)(g)": -1.4, "C6H6(g)": 0.19}, "left_after_its_purge": {"CCHCHC(C)CHC*": 1.5, "CCHCHCHC*": 1.3, "C*": 0.18, "CCHCHC*": 0.14}}, {"dose": "O3", "gases_given_off_less_taken_up": {"O2(g)": 3900000, "O3(g)": -2600000, "CO2(g)": 17, "H2O(g)": 4.2, "IrO3(g)": 0.089, "H2(g)": 0.015}, "left_after_its_purge": {"O*": 8.7}}, {"dose": "H2", "gases_given_off_less_taken_up": {"H2O(g)": 8.7, "H2(g)": -8.7}, "left_after_its_purge": {}}]}, "simulated_window_up_to_400_°C": {"rev-vdW-DF2": "250 to 375 °C", "r²SCAN+rVV10": "225 to 400 °C", "optB88-vdW": "225 to 375 °C", "RPBE": "none", "agreement": "The functionals disagree on whether there is one.", "rev-vdW-DF2, if every adsorbate crowds every other": "none", "rev-vdW-DF2, if the steps whose tops weren't found have no barrier": "250 to 375 °C", "what the precursor's own deposition leaves of each window if its carbon can also become graphite with no barrier": {"rev-vdW-DF2": "250 to 325 °C", "r²SCAN+rVV10": "225 to 375 °C", "optB88-vdW": "225 to 325 °C"}, "caveat": "Within rev-vdW-DF2's window, a long dose of the precursor by itself favours solid C. It might go on decomposing on that solid, which the model can't show, so a real window may end far lower.", "solids_within_a_cycle": "At 325 °C rev-vdW-DF2 favours solid C after Ir(EtCp)(chd), by 0.67 eV an atom; and IrO2 after O3, by 0.97 eV an atom. The model keeps such atoms on top, for another dose to remove, so a real film may be less pure, or that solid."}}